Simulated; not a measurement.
{"formula": "BaAgRu2O8", "space_group": "C2/m", "property": "plasma frequency and Fermi velocity", "method": {"name": "r²SCAN", "program": "The DFT code and BoltzTraP2 26.3.1", "known_error": "In our tests on 28 metals, its plasma frequencies missed the measured ones by 13% in the median and were mostly too high, most of all in the magnets Fe and FeSn, at 1.7 and 2.6 times the measured."}, "notes": ["BoltzTraP2 interpolated the bands from 5963 irreducible k-points. The sums over the Fermi surface are at 300 K, without spin–orbit coupling. The plasma frequency is Drude's, unscreened. All electrons are taken to have one mean free path λ, which isn't calculated. Correlations that make electrons heavier are left out.", "These are the figures of the magnetic order that is given, and can change much with that order.", "The remaining notes are on the crystal's structure and ground state.", "Without a U, r²SCAN can turn an insulating oxide or halide with moments into a metal.", "r²SCAN can give a metal moments that are too large, or that the real one lacks, and can choose the wrong order."], "caution": "The crystal's structure or ground state is in some doubt; see the notes after the results.", "structure": {"cell": {"a": 8.327, "b": 6.044, "c": 8.076, "beta": 95.94}, "sites": [["Ag", "2a", 0, 0, 0], ["Ba", "2c", 0, 0, 0.5], ["Ru", "4i", 0.3987, 0, 0.2266], ["O", "4i", 0.2656, 0, 0.0459], ["O", "4i", 0.3106, 0, 0.4162], ["O", "8j", -0.0123, 0.2545, 0.7739]], "relaxed_in": "r²SCAN", "starting_structure": "a calculated one from the Alexandria database"}, "values": {"plasma_frequency_eV": 0.81, "rms_fermi_velocity_1e5_m_per_s": 0.96, "resistivity_times_mean_free_path_1e-16_ohm_m2": 78.9, "lowest_plasma_frequency_eV": 0.48, "highest_plasma_frequency_eV": 1.15, "resistivity_times_mean_free_path_along_best_axis_1e-16_ohm_m2": 42.2, "resistivity_times_mean_free_path_along_worst_axis_1e-16_ohm_m2": 192, "spin_polarisation_of_current_percent": 100}, "ground_state": {"method": "r²SCAN", "program": "dft", "energy_above_hull_meV_per_atom": 92, "magnetic_order": "ferromagnetic", "kind_of_order_is_decided_in_this_method": false}, "notes_on_the_results": {"notes": ["The plasma frequency is 1.15 eV along b, 0.64 along c and 0.48 normal to the bc plane, with a root mean square of 0.81.", "The resistivity times λ is 42.2 × 10⁻¹⁶ Ω m² along b, 110 along c and 192 normal to the bc plane, with a harmonic mean of 78.9.", "The mean plasma frequency is 0.81 eV for the majority spin and 0.00 eV for the minority spin, which add in squares. In these sums the two spins have 0.46 and 0.00 states per eV and atom. With one relaxation time, the current's spin polarisation is 100%, in favour of the majority spin.", "The remaining notes are on the crystal's structure and ground state.", "The magnetic order is undecided, since the lowest states are too close to rank with confidence.", "The ground state leaves out spin–orbit coupling, which is strong on Ru, and can change or remove the moments, and with them the order and any gap."]}, "run_times": {"this_property": ["r²SCAN single point with band energies, 17 runs (12 atoms, 512 k-points, spin-polarised): from 35 s (bands at 113 k-points) to 92 s (bands at 852 k-points) on 16 vCPUs (AMD EPYC), summing to 17 min.", "BoltzTraP2, band interpolation and Boltzmann transport, 4 runs (12 atoms, 4 bands): from 3 s (113 irreducible k-points) to 20 s (2,119 irreducible k-points) on 4 vCPUs (AMD EPYC), summing to 30 s.", "BoltzTraP2, band interpolation and Boltzmann transport (12 atoms, 4 bands, 5,963 irreducible k-points): 94 s on 32 vCPUs (AMD EPYC).", "Together these used 5.4 vCPU-hours."]}}